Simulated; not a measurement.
{"material": "amorphous Er₀.₇Si₀.₃O₁.₆₅ on monolayer WS₂", "family": "amorphous insulators on monolayer channels", "design": {"channel": "WS2", "host": "Er", "guest": "Si", "share": 0.3, "nitrogen": 0}, "what": "one periodic stack of amorphous Er₀.₇Si₀.₃O₁.₆₅ and monolayer WS₂, with two interfaces", "formula": "Er30W12H8O75S24Si13", "method": "A stack is periodic, with one perfect trigonal prismatic sheet of 12 formula units between the two faces of a film of the insulator. The film was melted and quenched alone by the learned potential PET-MAD, with every mass set to 25 u, and four hydrogens on each face, which extra anions balance (two H₂O in an oxide). Restraints kept it within 21 Å, the anions apart, and each hydrogen on an anion near its face. That potential, with D3's dispersion, laid the sheet on the film and set the stack's height. Then r²SCAN+rVV10 relaxed its atoms for up to about eight steps at Γ, and r²SCAN at one other k-point lined up the sheet and the film's middle by the potentials at their atoms. The insulator's edges are medians over 6 cells of the glass alone, which PET-MAD quenched and r²SCAN relaxed. They are from PBE0 with 1/ε∞ of exact exchange, in one snapshot of PET-MAD's zero-point and 300 K vibrations. The sheet is cut from the 2H crystal, as r²SCAN+rVV10 relaxes that. Its edges are the free sheet's in HSE06, each moved as spin–orbit coupling moves r²SCAN's. The code is our DFT code, but for the crystal, the spin–orbit shifts and the glass's ε∞, which are VASP's.", "check_against_measurements": {"summary": "This method failed its check, against 20 barriers for holes by photoemission on MoS₂ and WS₂ of one or more layers. A change of insulator was 1.31 eV off (root mean square), where 0.5 was allowed and predicting no change gives 1.28. The values were 1.0 eV off, and the worst, one each of TiO₂ and ZnO, 2.5 eV. Three changes of channel on silica were 0.95 eV off, against 0.57. Six conduction edges by internal photoemission were from 0.4 eV too low to 1.4 eV too high. These figures are from before hydrogen was tethered to the anions in the melt. The channel's gap, which the barrier for electrons subtracts, is unchecked, as are the density, the permittivity and the bonds.", "properties": {}}, "known_limit": "Where our DFT code holds a lanthanide's 4f shell in the core, it uses pslibrary's PAW files with an added f projector. That projector was set by agreement with VASP, so a repeat in VASP isn't wholly independent.", "caveats": ["The barriers rest on the dipoles of the film's faces, which the potential and the assumed amount of hydrogen set, and the standard errors leave that out. The potential feels no long-range field, and nothing keeps a film unpolarised. So a stack's barriers are for the film's middle, between faces whose own can differ by 2 eV. An insulator that is grown on a sheet may meet it quite differently, and its screening of the sheet's gap isn't included.", "A stack has a gap if r²SCAN gives it over 0.3 eV at its one k-point. The others are averaged in, and the mean is unsound if they are the majority.", "The learned potential treated Er as Y. DFT has Er with its 4f shell in the core, so the edges leave out any 4f levels.", "By our own rule, a cell is partly crystallised if its cations' strongest Bragg peak is over half a perfect crystal's. Glassy ones have 0.15 to 0.4 of it, and some lie between.", "The hybrid's gaps of these glasses can miss those of real films by about 2 eV either way. Silica's is 9.9 eV against a measured 8.9 (Afanas'ev and Stesmans, 2000).", "The quick quench leaves defects in some films, such as molecules of water, or silicon with under four anions."], "this_stack": {"electron_barrier_ev": 2.518, "hole_barrier_ev": 1.874, "r2scan_gap_at_one_k_point_ev": 2.331}, "mean_of_all_stacks": {"electron_barrier_ev": 2.783, "hole_barrier_ev": 1.609, "percent_with_a_gap": 100.0}, "partly_crystallised": false, "strongest_bragg_peak_of_the_cations": 0.301, "closest_pair_across_without_hydrogen": {"atoms": "S–O", "angstrom": 2.91}, "hydrogens_on_no_anion": 0, "quench_ps": 14.4, "structure_from_learned_potential": {"lattice_angstrom": [[10.97, 0.0, 0.0], [-5.485, 9.5, 0.0], [0.0, 0.0, 24.771]], "sites_fractional": [["W", 0.1492, 0.6223, 0.0605], ["S", 0.816, 0.2889, 0.9989], ["S", 0.8153, 0.2908, 0.1244], ["W", 0.3146, 0.9552, 0.0622], ["S", 0.9811, 0.6224, 0.9977], ["S", 0.9814, 0.6218, 0.1223], ["W", 0.1494, 0.1232, 0.062], ["S", 0.8155, 0.7902, 0.9973], ["S", 0.8129, 0.7868, 0.1233], ["W", 0.3143, 0.4564, 0.0609], ["S", 0.9828, 0.1221, 0.9986], ["S", 0.9819, 0.1239, 0.1234], ["W", 0.4814, 0.7897, 0.0605], ["S", 0.1472, 0.455, 0.9971], ["S", 0.1486, 0.4568, 0.1241], ["W", 0.4816, 0.2903, 0.0619], ["S", 0.148, 0.9548, 0.9999], ["S", 0.1465, 0.9549, 0.125], ["W", 0.6479, 0.622, 0.0598], ["S", 0.3152, 0.2896, 0.999], ["S", 0.3155, 0.2907, 0.125], ["W", 0.8144, 0.955, 0.061], ["S", 0.4808, 0.6227, 0.9965], ["S", 0.4824, 0.6233, 0.1234], ["W", 0.6485, 0.1233, 0.0616], ["S", 0.3147, 0.7908, 0.9982], ["S", 0.3149, 0.7884, 0.1243], ["W", 0.8137, 0.4552, 0.0607], ["S", 0.4801, 0.1226, 0.9993], ["S", 0.4816, 0.1231, 0.1244], ["W", 0.98, 0.7886, 0.061], ["S", 0.6474, 0.4537, 0.9975], ["S", 0.6487, 0.4576, 0.124], ["W", 0.9827, 0.2907, 0.0611], ["S", 0.6491, 0.9585, 0.998], ["S", 0.6482, 0.9557, 0.1243], ["O", 0.88, 0.9459, 0.2292], ["O", 0.9374, 0.8608, 0.8599], ["O", 0.1214, 0.2703, 0.7822], ["Er", 0.0492, 0.0929, 0.852], ["Si", 0.2897, 0.3237, 0.7856], ["Er", 0.6194, 0.8389, 0.6316], ["Er", 0.9906, 0.5418, 0.3144], ["O", 0.1844, 0.5482, 0.2977], ["Si", 0.0117, 0.4782, 0.453], ["Er", 0.585, 0.4763, 0.6951], ["O", 0.75, 0.7148, 0.4879], ["O", 0.3343, 0.0847, 0.4781], ["Si", 0.5926, 0.0806, 0.5661], ["Si", 0.3191, 0.5287, 0.2985], ["O", 0.3213, 0.4207, 0.8391], ["Si", 0.9017, 0.7574, 0.6917], ["O", 0.4225, 0.2048, 0.3562], ["O", 0.5158, 0.1736, 0.5591], ["O", 0.7623, 0.1782, 0.5631], ["O", 0.4404, 0.9409, 0.3364], ["Er", 0.1312, 0.1222, 0.4896], ["O", 0.1934, 0.2924, 0.4358], ["Si", 0.9641, 0.7779, 0.8128], ["Er", 0.3188, 0.2749, 0.6226], ["O", 0.2644, 0.4492, 0.6324], ["O", 0.1845, 0.5441, 0.5522], ["O", 0.3071, 0.4005, 0.2637], ["Er", 0.4637, 0.6389, 0.86], ["O", 0.2476, 0.1286, 0.8953], ["O", 0.5784, 0.3466, 0.4761], ["Er", 0.27, 0.8729, 0.6222], ["O", 0.9948, 0.8982, 0.5356], ["O", 0.4629, 0.6633, 0.5624], ["Er", 0.3494, 0.2336, 0.279], ["O", 0.332, 0.7068, 0.6389], ["O", 0.8659, 0.03, 0.7924], ["Er", 0.9679, 0.8411, 0.2829], ["O", 0.1436, 0.5713, 0.761], ["O", 0.2691, 0.6374, 0.8668], ["Er", 0.5524, 0.5255, 0.525], ["Er", 0.1012, 0.4279, 0.8373], ["Er", 0.0001, 0.3364, 0.5796], ["O", 0.7007, 0.005, 0.3248], ["O", 0.0069, 0.604, 0.484], ["Er", 0.7537, 0.1209, 0.842], ["Er", 0.5891, 0.6659, 0.3746], ["Si", 0.5817, 0.9788, 0.3688], ["O", 0.914, 0.4594, 0.3993], ["O", 0.6075, 0.4072, 0.8625], ["O", 0.7021, 0.9989, 0.7018], ["O", 0.6358, 0.6069, 0.7962], ["O", 0.961, 0.6572, 0.245], ["Er", 0.769, 0.1093, 0.4739], ["O", 0.476, 0.6703, 0.2924], ["Er", 0.3991, 0.7565, 0.4821], ["Si", 0.6956, 0.5013, 0.8126], ["O", 0.5244, 0.9928, 0.6212], ["Er", 0.3119, 0.8139, 0.8053], ["O", 0.7707, 0.9011, 0.5652], ["O", 0.3693, 0.9419, 0.8804], ["O", 0.8879, 0.9987, 0.4693], ["O", 0.6455, 0.1233, 0.407], ["O", 0.5292, 0.2729, 0.2331], ["Er", 0.6677, 0.8628, 0.2645], ["Er", 0.0074, 0.9896, 0.6145], ["O", 0.1084, 0.9082, 0.4449], ["O", 0.3687, 0.4114, 0.7324], ["O", 0.762, 0.782, 0.3181], ["O", 0.6601, 0.2071, 0.8979], ["Er", 0.9376, 0.1724, 0.7225], ["O", 0.8969, 0.8002, 0.7554], ["O", 0.2989, 0.1819, 0.7938], ["O", 0.556, 0.6743, 0.6911], ["Er", 0.2702, 0.9642, 0.3613], ["O", 0.2341, 0.0479, 0.6149], ["O", 0.4435, 0.2233, 0.6884], ["Si", 0.3095, 0.5859, 0.5941], ["Er", 0.2257, 0.0393, 0.7205], ["O", 0.3432, 0.9255, 0.7123], ["O", 0.9702, 0.2244, 0.881], ["O", 0.4221, 0.5592, 0.4582], ["Er", 0.4585, 0.1713, 0.858], ["Er", 0.9205, 0.4726, 0.7311], ["O", 0.5643, 0.8504, 0.4118], ["O", 0.3448, 0.4926, 0.3632], ["O", 0.5389, 0.4599, 0.6085], ["O", 0.6616, 0.8595, 0.8611], ["O", 0.4573, 0.7346, 0.7823], ["O", 0.0336, 0.7456, 0.3502], ["O", 0.8269, 0.5907, 0.6843], ["Si", 0.454, 0.2233, 0.5101], ["Er", 0.3307, 0.5883, 0.7139], ["Si", 0.2759, 0.4556, 0.4239], ["Si", 0.8435, 0.871, 0.5139], ["O", 0.358, 0.2892, 0.5318], ["Er", 0.6902, 0.8257, 0.7618], ["Er", 0.6397, 0.3279, 0.3845], ["O", 0.0752, 0.1889, 0.568], ["O", 0.1002, 0.1317, 0.6853], ["O", 0.2577, 0.8462, 0.534], ["Er", 0.5572, 0.1006, 0.7108], ["O", 0.8759, 0.6031, 0.8195], ["O", 0.7626, 0.378, 0.3065], ["O", 0.6955, 0.5515, 0.3932], ["O", 0.5593, 0.9712, 0.516], ["O", 0.1792, 0.0177, 0.2919], ["O", 0.8242, 0.8345, 0.6643], ["O", 0.1279, 0.8476, 0.7959], ["O", 0.3056, 0.8516, 0.4334], ["O", 0.6856, 0.4034, 0.7603], ["O", 0.8842, 0.3012, 0.7848], ["O", 0.1778, 0.5292, 0.4337], ["Si", 0.2374, 0.907, 0.4779], ["O", 0.5389, 0.0677, 0.7973], ["O", 0.9379, 0.3411, 0.6675], ["Er", 0.9111, 0.681, 0.4279], ["O", 0.0623, 0.8328, 0.6705], ["O", 0.9482, 0.3297, 0.4859], ["H", 0.7007, 0.3594, 0.2755], ["H", 0.9273, 0.0177, 0.2023], ["H", 0.947, 0.6269, 0.2079], ["H", 0.5549, 0.2036, 0.2244], ["H", 0.7044, 0.3066, 0.9051], ["H", 0.2232, 0.0659, 0.9257], ["H", 0.7458, 0.8575, 0.8721], ["H", 0.3184, 0.8894, 0.9118]]}, "structure_after_r2scan": {"lattice_angstrom": [[10.97, 0.0, 0.0], [-5.485, 9.5, 0.0], [0.0, 0.0, 24.771]], "sites_fractional": [["W", 0.1758, 0.5878, 0.0602], ["S", 0.8413, 0.2541, 0.997], ["S", 0.8428, 0.2553, 0.1239], ["W", 0.3421, 0.921, 0.0616], ["S", 0.0086, 0.5875, 0.9966], ["S", 0.0088, 0.5876, 0.1232], ["W", 0.177, 0.0892, 0.0604], ["S", 0.842, 0.7546, 0.9964], ["S", 0.8416, 0.7537, 0.1233], ["W", 0.3419, 0.4216, 0.0605], ["S", 0.0096, 0.0882, 0.9967], ["S", 0.0099, 0.0898, 0.1226], ["W", 0.5087, 0.7551, 0.0605], ["S", 0.1758, 0.4218, 0.9963], ["S", 0.1751, 0.4214, 0.1237], ["W", 0.5089, 0.2549, 0.0616], ["S", 0.1763, 0.921, 0.9977], ["S", 0.174, 0.921, 0.1241], ["W", 0.6757, 0.5881, 0.0599], ["S", 0.3445, 0.2564, 0.9978], ["S", 0.3419, 0.2556, 0.1245], ["W", 0.8422, 0.9209, 0.0602], ["S", 0.5083, 0.5888, 0.9965], ["S", 0.5093, 0.5883, 0.1236], ["W", 0.6752, 0.0885, 0.0608], ["S", 0.3426, 0.7558, 0.9972], ["S", 0.3418, 0.7534, 0.1243], ["W", 0.8416, 0.4209, 0.0603], ["S", 0.507, 0.087, 0.9984], ["S", 0.5091, 0.0881, 0.1249], ["W", 0.008, 0.7542, 0.0601], ["S", 0.6746, 0.4203, 0.9973], ["S", 0.6763, 0.4226, 0.1242], ["W", 0.009, 0.2558, 0.0598], ["S", 0.6757, 0.9224, 0.9972], ["S", 0.6754, 0.9211, 0.124], ["O", 0.8662, 0.9241, 0.231], ["O", 0.925, 0.8846, 0.8548], ["O", 0.1162, 0.2891, 0.7775], ["Er", 0.0475, 0.1114, 0.8462], ["Si", 0.2846, 0.3406, 0.7822], ["Er", 0.6176, 0.8518, 0.6304], ["Er", 0.9896, 0.5492, 0.3184], ["O", 0.183, 0.5552, 0.3004], ["Si", 0.0029, 0.487, 0.4558], ["Er", 0.5823, 0.4933, 0.6932], ["O", 0.7421, 0.7263, 0.4862], ["O", 0.3198, 0.0917, 0.4812], ["Si", 0.5812, 0.0902, 0.5668], ["Si", 0.3188, 0.5363, 0.3029], ["O", 0.3138, 0.4395, 0.8351], ["Si", 0.8919, 0.7681, 0.6873], ["O", 0.4187, 0.2107, 0.3606], ["O", 0.5049, 0.1841, 0.5609], ["O", 0.7513, 0.1871, 0.565], ["O", 0.4343, 0.952, 0.3421], ["Er", 0.122, 0.1315, 0.4909], ["O", 0.1866, 0.3031, 0.4391], ["Si", 0.9477, 0.7955, 0.8091], ["Er", 0.3207, 0.2905, 0.6231], ["O", 0.2652, 0.4607, 0.633], ["O", 0.1708, 0.546, 0.5537], ["O", 0.3102, 0.4074, 0.2695], ["Er", 0.4515, 0.6597, 0.8537], ["O", 0.2355, 0.1242, 0.8908], ["O", 0.5672, 0.3547, 0.4769], ["Er", 0.2613, 0.8822, 0.6246], ["O", 0.9838, 0.9108, 0.5371], ["O", 0.454, 0.675, 0.5631], ["Er", 0.3408, 0.234, 0.2851], ["O", 0.3176, 0.7135, 0.6394], ["O", 0.8591, 0.0487, 0.7896], ["Er", 0.9642, 0.8443, 0.2906], ["O", 0.1354, 0.5872, 0.7558], ["O", 0.2514, 0.6474, 0.8607], ["Er", 0.5455, 0.5365, 0.5254], ["Er", 0.0921, 0.4382, 0.8317], ["Er", 0.9887, 0.3431, 0.5795], ["O", 0.6932, 0.0136, 0.3265], ["O", 0.9941, 0.6119, 0.4861], ["Er", 0.7514, 0.1425, 0.8381], ["Er", 0.584, 0.6716, 0.3815], ["Si", 0.5783, 0.9897, 0.3722], ["O", 0.9081, 0.469, 0.4012], ["O", 0.5962, 0.4123, 0.8598], ["O", 0.6977, 0.0102, 0.6991], ["O", 0.6218, 0.627, 0.8015], ["O", 0.9582, 0.6651, 0.2503], ["Er", 0.7629, 0.116, 0.478], ["O", 0.4778, 0.6777, 0.2979], ["Er", 0.4004, 0.7725, 0.4834], ["Si", 0.6852, 0.5208, 0.8131], ["O", 0.5122, 0.9978, 0.6212], ["Er", 0.2788, 0.8064, 0.7982], ["O", 0.7512, 0.9158, 0.5592], ["O", 0.3638, 0.9501, 0.8685], ["O", 0.8862, 0.0133, 0.4681], ["O", 0.646, 0.1346, 0.4105], ["O", 0.502, 0.2435, 0.2364], ["Er", 0.669, 0.8635, 0.2729], ["Er", 0.0098, 0.0068, 0.6147], ["O", 0.0972, 0.9127, 0.447], ["O", 0.3682, 0.4272, 0.7296], ["O", 0.7642, 0.7942, 0.3286], ["O", 0.6484, 0.213, 0.8971], ["Er", 0.93, 0.1862, 0.7204], ["O", 0.8723, 0.8052, 0.7509], ["O", 0.2893, 0.1965, 0.7913], ["O", 0.5547, 0.6901, 0.691], ["Er", 0.2659, 0.9734, 0.367], ["O", 0.2308, 0.0622, 0.618], ["O", 0.4413, 0.2383, 0.6876], ["Si", 0.2997, 0.5942, 0.5942], ["Er", 0.2208, 0.0557, 0.7184], ["O", 0.3363, 0.9397, 0.7132], ["O", 0.969, 0.2399, 0.8767], ["O", 0.416, 0.5708, 0.4619], ["Er", 0.4545, 0.1812, 0.8515], ["Er", 0.912, 0.4843, 0.7275], ["O", 0.56, 0.8596, 0.415], ["O", 0.3426, 0.5052, 0.3681], ["O", 0.535, 0.4727, 0.6078], ["O", 0.6468, 0.8812, 0.8554], ["O", 0.444, 0.7506, 0.778], ["O", 0.0313, 0.7493, 0.354], ["O", 0.8215, 0.6019, 0.6792], ["Si", 0.443, 0.2326, 0.5114], ["Er", 0.3277, 0.6004, 0.7114], ["Si", 0.2688, 0.4667, 0.428], ["Si", 0.8348, 0.8836, 0.5127], ["O", 0.3497, 0.3012, 0.5335], ["Er", 0.6798, 0.8437, 0.7614], ["Er", 0.6351, 0.3353, 0.3877], ["O", 0.065, 0.1982, 0.568], ["O", 0.0897, 0.1413, 0.6864], ["O", 0.2459, 0.855, 0.5383], ["Er", 0.5477, 0.1096, 0.7075], ["O", 0.8638, 0.6244, 0.8217], ["O", 0.7598, 0.3895, 0.3104], ["O", 0.687, 0.5547, 0.3964], ["O", 0.5481, 0.9849, 0.5155], ["O", 0.1696, 0.0238, 0.2994], ["O", 0.8188, 0.8432, 0.6551], ["O", 0.1106, 0.8642, 0.7903], ["O", 0.2971, 0.8591, 0.4379], ["O", 0.6844, 0.435, 0.7584], ["O", 0.8832, 0.3215, 0.7826], ["O", 0.1698, 0.5391, 0.437], ["Si", 0.2247, 0.9122, 0.4815], ["O", 0.5573, 0.1102, 0.7923], ["O", 0.9305, 0.3535, 0.6666], ["Er", 0.9028, 0.687, 0.4289], ["O", 0.057, 0.8477, 0.6708], ["O", 0.9372, 0.3374, 0.4882], ["H", 0.7011, 0.3638, 0.2784], ["H", 0.917, 0.9933, 0.2036], ["H", 0.9216, 0.6246, 0.2155], ["H", 0.5275, 0.1714, 0.2377], ["H", 0.6897, 0.313, 0.9035], ["H", 0.2048, 0.0453, 0.9149], ["H", 0.7312, 0.8811, 0.8678], ["H", 0.3182, 0.9002, 0.901]]}, "definitions": "The barrier for holes is the channel's valence edge less the insulator's, and that for electrons is the insulator's conduction edge less the channel's. By our own rule, the glass's valence edge passes over one filled level for every 20 anions, which in oxides usually puts it 0.2 to 0.7 eV under the highest, and with nitrogen can put it further. Its conduction edge passes over up to as many empty levels that are spread over fewer than ten atoms.", "run_times": ["r²SCAN and HSE06 on the channel in our DFT code, 2 runs (3 to 12 atoms): 22 to 28 s each on 16 vCPUs (AMD EPYC, Intel Xeon).", "melt, quench and vibrations of the glass with PET-MAD, 6 runs (106 atoms): 1,964 to 2,140 s each on 4 vCPUs (AMD EPYC).", "r²SCAN relaxation of the glass in our DFT code, 6 runs (106 atoms): 131 to 493 s each on 16 vCPUs (AMD EPYC, Intel Xeon).", "levels of the glass in our DFT code, once with HSE06 and twice with dielectric-dependent PBE0, 6 runs (106 atoms): 230 to 406 s each on 16 vCPUs (AMD EPYC, Intel Xeon).", "melt and quench of the film with PET-MAD, 16 runs (126 atoms): 1,386 to 2,159 s each on 4 vCPUs (AMD EPYC).", "relaxation of the sheet on the film with PET-MAD and D3, 16 runs (162 atoms): 389 to 537 s each on 4 vCPUs (AMD EPYC).", "r²SCAN+rVV10 relaxation of the stack in our DFT code, 16 runs (162 atoms): 60 to 355 s each on 16 vCPUs (AMD EPYC, Intel Xeon)."]}